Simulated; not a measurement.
{"formula": "BiIn2IrO8", "space_group": "Cmmm", "property": "surface energy and band edges", "of": {"face": "(1 3 0)", "terminations": ["2 O, with BiIr at 1.20 Å beneath it as cut", "2 O, with 2 O at 0.33 Å, 2 In at 0.44 Å and 2 O at 0.89 Å beneath it as cut"]}, "method": {"name": "r²SCAN on a slab, with HSE06 for the band edges that are marked so", "program": "dft"}, "notes": ["The cut isn't flat, but goes round some atoms.", "The cut breaks 8.6 In–O (2.19 Å), 1.4 Bi–O (2.07 Å) and 1.4 Ir–O (1.92 Å) bonds per nm², for the two new faces together.", "The slab's two sides differ, so its energy and stress are their means, and any pair of numbers is in the order of the terminations.", "The slab is bare and stoichiometric. A learned potential (PET-OMat) chose its cut and starting positions, from which r²SCAN relaxed it, with its middle held.", "The values leave out spin–orbit coupling.", "The remaining notes are on the crystal's structure and ground state.", "The magnetic orders were compared without spin–orbit coupling, which is strong on Ir, and can change which is lowest.", "r²SCAN can choose the wrong magnetic order, or give one to a crystal that really has none."], "caution": "Some of these results are doubtful; see the notes after them.", "structure": {"cell": {"a": 6.732, "b": 6.913, "c": 6.536}, "sites": [["Bi", "2a", 0, 0, 0], ["In", "4l", 0, 0.5, 0.2564], ["Ir", "2d", 0, 0, 0.5], ["O", "4g", 0.3078, 0, 0], ["O", "4h", 0.2855, 0, 0.5], ["O", "8n", 0, 0.1839, 0.2697]], "relaxed_in": "r²SCAN", "starting_structure": "a calculated one from the Alexandria database", "slab": {"atoms": 192, "thickness_A": 17.4, "surface_cell": {"a": 10.67, "b": 13.07, "gamma": 90.0}}}, "values": {"mean_surface_energy_J_per_m2": null, "ionisation_energy_eV": null, "electron_affinity_eV": null}, "ground_state": {"method": "r²SCAN", "program": "dft", "energy_above_hull_meV_per_atom": 8, "magnetic_order": "antiferromagnetic"}, "notes_on_the_results": {"notes": ["The slab, or the cell that it's set against, may not have kept the crystal's state of spins and orbitals, since the slab has under a quarter of that cell's gap. So its figures are unreliable, and none is given as a value.", "The remaining notes are on the crystal's structure and ground state.", "Without a U, the gap in r²SCAN of a compound with moments on an open d shell can be several times too narrow."], "on_the_method": {"known_error": "None applies, since it gives no value."}}, "run_times": {"this_property": ["The learned potential PET-OMat, first guess at the structure, which DFT may not use (24 atoms): 7 s on 4 vCPUs (AMD EPYC).", "The learned potential PET-OMat, screening and relaxations of candidate slabs, 5 runs: from 12 s (at most 96 atoms) to 9.5 min (at most 200 atoms, 5 faces) on 16 vCPUs (AMD EPYC), summing to 24 min.", "r²SCAN relaxation in a fixed cell, 5 runs (spin-polarised, cell with vacuum): from 69 s (72 atoms, 9 k-points, 7 steps) to 21 min (192 atoms, 6 k-points, 8 steps) on 16 vCPUs (Intel Xeon), summing to 38 min.", "r²SCAN single point, 13 runs (spin-polarised): from 17 s (24 atoms, 90 k-points) to 14 min (192 atoms, 9 k-points, cell with vacuum) on 16 vCPUs (Intel Xeon), summing to 55 min.", "r²SCAN single point, 2 runs (192 atoms, 30 k-points, spin-polarised, cell with vacuum): 14 to 16 min each on 32 vCPUs (Intel Xeon).", "r²SCAN single point with band energies, 3 runs (spin-polarised): from 12 s (24 atoms, 54 k-points, bands at 1 k-point) to 26 min (192 atoms, 9 k-points, bands at 12 k-points, cell with vacuum) on 16 vCPUs (Intel Xeon), summing to 30 min.", "r²SCAN single point with band energies (24 atoms, 30 k-points, bands at 1 k-point, spin-polarised): 18 s on 4 vCPUs (Intel Xeon).", "HSE06 single point with band energies (24 atoms, 30 k-points, bands at 4 k-points, spin-polarised): 99 s on 16 vCPUs (Intel Xeon).", "HSE06 single point, 2 runs (4 k-points, spin-polarised, cell with vacuum): 5.8 min (72 atoms) and 34 min (120 atoms) on 16 vCPUs (Intel Xeon).", "Together these used 66 vCPU-hours.", "These runs were for 4 cuts of its faces together."]}}